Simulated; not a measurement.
{"material": "amorphous NbTaO₅ on 4H-SiC", "family": "amorphous insulators on GaN and silicon carbide", "design": {"channel": "4H-SiC", "host": "Nb", "guest": "Ta", "share": 0.5, "nitrogen": 0}, "what": "one periodic stack of amorphous NbTaO₅ and 4H-SiC(0001), with two interfaces", "formula": "Nb13Ta13C120H24O77Si120", "method": "Quenched from the melt with the learned potential PET-MAD, and partly relaxed in r²SCAN with the channel's inner planes held. The barriers use this stack's line-up, HSE06 edges for the channel, and dielectric-dependent PBE0 edges for the vibrating glass. The channel is two mirrored halves, whose backs are capped with hydrogen and face each other across a gap.", "check_against_measurements": {"summary": "Barriers for holes were compared with 18 photoemission values from three groups, mostly of simple oxides on GaN. A change of insulator within one group's values was 0.63 eV off, against 1.03 eV for predicting no change, but among the metal oxides alone it was hardly better than predicting no change. Barriers for electrons failed the same check (1.6 eV off, no better than no change), and oxynitrides, the interface's own dipole and the other properties are unchecked.", "properties": {"barrier for holes": {"bar": "missed, with an error in a change of 0.63 eV, where 0.5 was allowed and predicting no change gives 1.03", "least_change_taken_as_resolved": "0.65 eV"}}, "failed": {"barrier for electrons": "an error in a change of 1.63 eV, against a bar of 0.50 and 1.60 for predicting no change"}}, "known_limit": "Against 12 measured cases on GaN and SiC, ten of this method's conduction edges were within about 0.8 eV, as often high as low. MgO's was about 3 eV too low, and that of an oxide of Al and Ti 1.5 eV too high. So a change in the barrier for electrons between insulators was no better than predicting none.", "caveats": ["By our own rule, a cell is partly crystallised if its cations' strongest Bragg peak is over half a perfect crystal's. Glassy ones have 0.15 to 0.4 of it, and some lie between.", "The hybrid's gaps of these glasses can miss those of real films by about 2 eV either way. Silica's is 9.9 eV against a measured 8.9 (Afanas'ev and Stesmans, 2000), and MgO's barriers on GaN are 2.3 eV for holes and 0.1 for electrons, against a measured 1.2 and 2.8 (Supardan and colleagues, 2019)."], "quench_ps": 13.8, "partly_crystallised": false, "strongest_bragg_peak_of_the_cations": 0.341, "barriers_ev": {"electrons": -0.207, "holes": 2.162}, "r2scan_gap_at_one_k_point_ev": 2.118, "largest_force_left_ev_angstrom": 0.554, "structure_from_learned_potential": {"lattice_angstrom": [[9.228, 5.328, 0.0], [-9.228, 5.328, 0.0], [0.0, 0.0, 48.222]], "sites_fractional": [["Si", 0.9989, 0.501, 0.5677], ["Si", 0.1662, 0.8358, 0.5688], ["Si", 0.0038, 0.0008, 0.5689], ["Si", 0.1679, 0.3388, 0.5677], ["Si", 0.3372, 0.6701, 0.5676], ["Si", 0.3382, 0.1712, 0.5682], ["Si", 0.4987, 0.501, 0.5676], ["Si", 0.6668, 0.8359, 0.5685], ["Si", 0.5024, 0.9998, 0.5692], ["Si", 0.6672, 0.3384, 0.5681], ["Si", 0.8367, 0.6693, 0.5675], ["Si", 0.8385, 0.171, 0.5684], ["C", 0.1678, 0.6687, 0.5561], ["C", 0.3357, 0.002, 0.5562], ["C", 0.1692, 0.1703, 0.5561], ["C", 0.3343, 0.5026, 0.5545], ["C", 0.5018, 0.8359, 0.5546], ["C", 0.5018, 0.3366, 0.5544], ["C", 0.6677, 0.6686, 0.5559], ["C", 0.8361, 0.0022, 0.5561], ["C", 0.6686, 0.1695, 0.5566], ["C", 0.8341, 0.5018, 0.5546], ["C", 0.0014, 0.8355, 0.5546], ["C", 0.0017, 0.3364, 0.5545], ["Si", 0.1668, 0.6671, 0.5164], ["Si", 0.3338, 0.0002, 0.5166], ["Si", 0.167, 0.1672, 0.5165], ["Si", 0.3334, 0.5003, 0.5158], ["Si", 0.5002, 0.8339, 0.516], ["Si", 0.5003, 0.3339, 0.5158], ["Si", 0.6668, 0.667, 0.5164], ["Si", 0.8338, 0.0003, 0.5166], ["Si", 0.6668, 0.167, 0.5167], ["Si", 0.8333, 0.5001, 0.5158], ["Si", 0.0002, 0.8338, 0.516], ["Si", 0.0002, 0.3338, 0.5158], ["C", 0.1667, 0.5, 0.5031], ["C", 0.3333, 0.8333, 0.5031], ["C", 0.1667, 1.0, 0.5031], ["C", 0.3333, 0.3333, 0.5031], ["C", 0.5, 0.6667, 0.5031], ["C", 0.5, 0.1667, 0.5031], ["C", 0.6667, 0.5, 0.5031], ["C", 0.8333, 0.8333, 0.5031], ["C", 0.6667, 1.0, 0.5031], ["C", 0.8333, 0.3333, 0.5031], ["C", 0.0, 0.6667, 0.5031], ["C", 0.0, 0.1667, 0.5031], ["Si", 0.1667, 0.5, 0.4639], ["Si", 0.3333, 0.8333, 0.4639], ["Si", 0.1667, 1.0, 0.4639], ["Si", 0.3333, 0.3333, 0.4639], ["Si", 0.5, 0.6667, 0.4639], ["Si", 0.5, 0.1667, 0.4639], ["Si", 0.6667, 0.5, 0.4639], ["Si", 0.8333, 0.8333, 0.4639], ["Si", 0.6667, 1.0, 0.4639], ["Si", 0.8333, 0.3333, 0.4639], ["Si", 0.0, 0.6667, 0.4639], ["Si", 0.0, 0.1667, 0.4639], ["C", 0.1667, 0.6667, 0.4508], ["C", 0.3333, 0.0, 0.4508], ["C", 0.1667, 0.1667, 0.4508], ["C", 0.3333, 0.5, 0.4508], ["C", 0.5, 0.8333, 0.4508], ["C", 0.5, 0.3333, 0.4508], ["C", 0.6667, 0.6667, 0.4508], ["C", 0.8333, 0.0, 0.4508], ["C", 0.6667, 0.1667, 0.4508], ["C", 0.8333, 0.5, 0.4508], ["C", 0.0, 0.8333, 0.4508], ["C", 0.0, 0.3333, 0.4508], ["Si", 0.1667, 0.6667, 0.4116], ["Si", 0.3333, 0.0, 0.4116], ["Si", 0.1667, 0.1667, 0.4116], ["Si", 0.3333, 0.5, 0.4116], ["Si", 0.5, 0.8333, 0.4116], ["Si", 0.5, 0.3333, 0.4116], ["Si", 0.6667, 0.6667, 0.4116], ["Si", 0.8333, 0.0, 0.4116], ["Si", 0.6667, 0.1667, 0.4116], ["Si", 0.8333, 0.5, 0.4116], ["Si", 0.0, 0.8333, 0.4116], ["Si", 0.0, 0.3333, 0.4116], ["C", 1.0, 0.5, 0.3987], ["C", 0.1667, 0.8333, 0.3987], ["C", 0.0, 0.0, 0.3987], ["C", 0.1667, 0.3333, 0.3987], ["C", 0.3333, 0.6667, 0.3987], ["C", 0.3333, 0.1667, 0.3987], ["C", 0.5, 0.5, 0.3987], ["C", 0.6667, 0.8333, 0.3987], ["C", 0.5, 1.0, 0.3987], ["C", 0.6667, 0.3333, 0.3987], ["C", 0.8333, 0.6667, 0.3987], ["C", 0.8333, 0.1667, 0.3987], ["Si", 1.0, 0.5, 0.3594], ["Si", 0.1667, 0.8333, 0.3594], ["Si", 0.0, 0.0, 0.3594], ["Si", 0.1667, 0.3333, 0.3594], ["Si", 0.3333, 0.6667, 0.3594], ["Si", 0.3333, 0.1667, 0.3594], ["Si", 0.5, 0.5, 0.3594], ["Si", 0.6667, 0.8333, 0.3594], ["Si", 0.5, 1.0, 0.3594], ["Si", 0.6667, 0.3333, 0.3594], ["Si", 0.8333, 0.6667, 0.3594], ["Si", 0.8333, 0.1667, 0.3594], ["C", 0.1667, 0.6667, 0.3464], ["C", 0.3333, 0.0, 0.3464], ["C", 0.1667, 0.1667, 0.3464], ["C", 0.3333, 0.5, 0.3464], ["C", 0.5, 0.8333, 0.3464], ["C", 0.5, 0.3333, 0.3464], ["C", 0.6667, 0.6667, 0.3464], ["C", 0.8333, 0.0, 0.3464], ["C", 0.6667, 0.1667, 0.3464], ["C", 0.8333, 0.5, 0.3464], ["C", 0.0, 0.8333, 0.3464], ["C", 0.0, 0.3333, 0.3464], ["H", 0.1667, 0.6667, 0.3242], ["H", 0.3333, 0.0, 0.3242], ["H", 0.1667, 0.1667, 0.3242], ["H", 0.3333, 0.5, 0.3242], ["H", 0.5, 0.8333, 0.3242], ["H", 0.5, 0.3333, 0.3242], ["H", 0.6667, 0.6667, 0.3242], ["H", 0.8333, 0.0, 0.3242], ["H", 0.6667, 0.1667, 0.3242], ["H", 0.8333, 0.5, 0.3242], ["H", 0.0, 0.8333, 0.3242], ["H", 0.0, 0.3333, 0.3242], ["Si", 0.0034, 0.5035, 0.9991], ["Si", 0.1668, 0.8312, 0.9984], ["Si", 0.9953, 0.0017, 0.0007], ["Si", 0.1619, 0.3331, 0.9997], ["Si", 0.332, 0.6676, 0.0003], ["Si", 0.3339, 0.171, 0.9985], ["Si", 0.4994, 0.4991, 0.9992], ["Si", 0.6637, 0.8364, 0.002], ["Si", 0.5016, 0.004, 0.9995], ["Si", 0.6626, 0.3331, 0.999], ["Si", 0.8308, 0.6678, 0.0001], ["Si", 0.8314, 0.1707, 0.0005], ["C", 0.1662, 0.6678, 0.0134], ["C", 0.3316, 0.0012, 0.0113], ["C", 0.1652, 0.1672, 0.0122], ["C", 0.3324, 0.4998, 0.0121], ["C", 0.4971, 0.8351, 0.0132], ["C", 0.4993, 0.3345, 0.0132], ["C", 0.6646, 0.6675, 0.0131], ["C", 0.8308, 0.0035, 0.014], ["C", 0.6656, 0.1698, 0.0134], ["C", 0.8329, 0.501, 0.0113], ["C", 0.0, 0.8342, 0.0121], ["C", 0.9983, 0.336, 0.0133], ["Si", 0.1664, 0.6668, 0.0522], ["Si", 0.3329, 0.0002, 0.0514], ["Si", 0.1667, 0.1669, 0.0518], ["Si", 0.3332, 0.4997, 0.0517], ["Si", 0.4992, 0.8338, 0.0523], ["Si", 0.4999, 0.3334, 0.052], ["Si", 0.6661, 0.6662, 0.0523], ["Si", 0.833, 0.001, 0.0526], ["Si", 0.6664, 0.1674, 0.0522], ["Si", 0.8332, 0.4999, 0.0515], ["Si", 0.0004, 0.8334, 0.0518], ["Si", 0.9997, 0.334, 0.0522], ["C", 0.1667, 0.5, 0.0652], ["C", 0.3333, 0.8333, 0.0652], ["C", 0.1667, 1.0, 0.0652], ["C", 0.3333, 0.3333, 0.0652], ["C", 0.5, 0.6667, 0.0652], ["C", 0.5, 0.1667, 0.0652], ["C", 0.6667, 0.5, 0.0652], ["C", 0.8333, 0.8333, 0.0652], ["C", 0.6667, 1.0, 0.0652], ["C", 0.8333, 0.3333, 0.0652], ["C", 0.0, 0.6667, 0.0652], ["C", 0.0, 0.1667, 0.0652], ["Si", 0.1667, 0.5, 0.1044], ["Si", 0.3333, 0.8333, 0.1044], ["Si", 0.1667, 1.0, 0.1044], ["Si", 0.3333, 0.3333, 0.1044], ["Si", 0.5, 0.6667, 0.1044], ["Si", 0.5, 0.1667, 0.1044], ["Si", 0.6667, 0.5, 0.1044], ["Si", 0.8333, 0.8333, 0.1044], ["Si", 0.6667, 1.0, 0.1044], ["Si", 0.8333, 0.3333, 0.1044], ["Si", 0.0, 0.6667, 0.1044], ["Si", 0.0, 0.1667, 0.1044], ["C", 0.1667, 0.6667, 0.1175], ["C", 0.3333, 0.0, 0.1175], ["C", 0.1667, 0.1667, 0.1175], ["C", 0.3333, 0.5, 0.1175], ["C", 0.5, 0.8333, 0.1175], ["C", 0.5, 0.3333, 0.1175], ["C", 0.6667, 0.6667, 0.1175], ["C", 0.8333, 0.0, 0.1175], ["C", 0.6667, 0.1667, 0.1175], ["C", 0.8333, 0.5, 0.1175], ["C", 0.0, 0.8333, 0.1175], ["C", 0.0, 0.3333, 0.1175], ["Si", 0.1667, 0.6667, 0.1567], ["Si", 0.3333, 0.0, 0.1567], ["Si", 0.1667, 0.1667, 0.1567], ["Si", 0.3333, 0.5, 0.1567], ["Si", 0.5, 0.8333, 0.1567], ["Si", 0.5, 0.3333, 0.1567], ["Si", 0.6667, 0.6667, 0.1567], ["Si", 0.8333, 0.0, 0.1567], ["Si", 0.6667, 0.1667, 0.1567], ["Si", 0.8333, 0.5, 0.1567], ["Si", 0.0, 0.8333, 0.1567], ["Si", 0.0, 0.3333, 0.1567], ["C", 1.0, 0.5, 0.1696], ["C", 0.1667, 0.8333, 0.1696], ["C", 0.0, 0.0, 0.1696], ["C", 0.1667, 0.3333, 0.1696], ["C", 0.3333, 0.6667, 0.1696], ["C", 0.3333, 0.1667, 0.1696], ["C", 0.5, 0.5, 0.1696], ["C", 0.6667, 0.8333, 0.1696], ["C", 0.5, 1.0, 0.1696], ["C", 0.6667, 0.3333, 0.1696], ["C", 0.8333, 0.6667, 0.1696], ["C", 0.8333, 0.1667, 0.1696], ["Si", 1.0, 0.5, 0.2089], ["Si", 0.1667, 0.8333, 0.2089], ["Si", 0.0, 0.0, 0.2089], ["Si", 0.1667, 0.3333, 0.2089], ["Si", 0.3333, 0.6667, 0.2089], ["Si", 0.3333, 0.1667, 0.2089], ["Si", 0.5, 0.5, 0.2089], ["Si", 0.6667, 0.8333, 0.2089], ["Si", 0.5, 1.0, 0.2089], ["Si", 0.6667, 0.3333, 0.2089], ["Si", 0.8333, 0.6667, 0.2089], ["Si", 0.8333, 0.1667, 0.2089], ["C", 0.1667, 0.6667, 0.2219], ["C", 0.3333, 0.0, 0.2219], ["C", 0.1667, 0.1667, 0.2219], ["C", 0.3333, 0.5, 0.2219], ["C", 0.5, 0.8333, 0.2219], ["C", 0.5, 0.3333, 0.2219], ["C", 0.6667, 0.6667, 0.2219], ["C", 0.8333, 0.0, 0.2219], ["C", 0.6667, 0.1667, 0.2219], ["C", 0.8333, 0.5, 0.2219], ["C", 0.0, 0.8333, 0.2219], ["C", 0.0, 0.3333, 0.2219], ["H", 0.1667, 0.6667, 0.2441], ["H", 0.3333, 0.0, 0.2441], ["H", 0.1667, 0.1667, 0.2441], ["H", 0.3333, 0.5, 0.2441], ["H", 0.5, 0.8333, 0.2441], ["H", 0.5, 0.3333, 0.2441], ["H", 0.6667, 0.6667, 0.2441], ["H", 0.8333, 0.0, 0.2441], ["H", 0.6667, 0.1667, 0.2441], ["H", 0.8333, 0.5, 0.2441], ["H", 0.0, 0.8333, 0.2441], ["H", 0.0, 0.3333, 0.2441], ["Ta", 0.0508, 0.8828, 0.6311], ["O", 0.4248, 0.3203, 0.8066], ["O", 0.8644, 0.1914, 0.602], ["O", 0.1548, 0.8391, 0.6022], ["O", 0.8318, 0.3017, 0.9221], ["O", 0.1105, 0.7361, 0.9084], ["O", 0.663, 0.3582, 0.6021], ["Ta", 0.8836, 0.0325, 0.6739], ["O", 0.665, 0.6488, 0.8352], ["O", 0.2555, 0.2543, 0.7177], ["O", 0.9859, 0.0156, 0.8642], ["O", 0.7006, 0.7723, 0.7736], ["O", 0.2666, 0.0508, 0.8202], ["O", 0.5618, 0.9529, 0.8046], ["Nb", 0.1643, 0.1953, 0.8895], ["O", 0.7941, 0.0885, 0.7024], ["Nb", 0.3832, 0.0224, 0.676], ["O", 0.3606, 0.3717, 0.6466], ["O", 0.9329, 0.7479, 0.8039], ["O", 0.2068, 0.999, 0.6521], ["Nb", 0.4505, 0.2477, 0.8426], ["O", 0.2029, 0.0331, 0.887], ["O", 0.2513, 0.9786, 0.7062], ["Ta", 0.6544, 0.5862, 0.8759], ["O", 0.0226, 0.1856, 0.916], ["O", 0.3165, 0.3057, 0.9155], ["Ta", 0.478, 0.3413, 0.9378], ["O", 0.9771, 0.8952, 0.921], ["O", 0.6129, 0.4901, 0.9112], ["Ta", 0.1951, 0.6751, 0.9398], ["O", 0.7019, 0.9828, 0.6527], ["Ta", 0.4911, 0.3262, 0.6291], ["O", 0.0243, 0.5117, 0.9648], ["O", 0.5234, 0.2038, 0.9201], ["O", 0.8191, 0.1063, 0.7595], ["O", 0.8609, 0.3734, 0.647], ["Ta", 0.651, 0.1588, 0.9384], ["O", 0.6808, 0.489, 0.7794], ["Nb", 0.7083, 0.9483, 0.7815], ["O", 0.4002, 0.8854, 0.6556], ["O", 0.8988, 0.8923, 0.6522], ["O", 0.5633, 0.9176, 0.7476], ["O", 0.6667, 0.4906, 0.6456], ["O", 0.6133, 0.4095, 0.8573], ["Nb", 0.815, 0.8303, 0.9469], ["O", 0.5369, 0.0807, 0.7013], ["O", 0.6693, 0.8402, 0.9678], ["O", 0.3481, 0.193, 0.965], ["O", 0.3258, 0.6703, 0.9664], ["O", 0.6553, 0.8394, 0.6021], ["Nb", 0.6688, 0.0878, 0.7302], ["O", 0.1381, 0.3259, 0.9663], ["O", 0.4789, 0.4886, 0.6016], ["Ta", 0.3392, 0.5211, 0.6292], ["O", 0.0025, 0.2013, 0.6546], ["O", 0.8597, 0.7058, 0.876], ["O", 0.806, 0.1752, 0.8445], ["O", 0.7006, 0.795, 0.9143], ["Ta", 0.6073, 0.0559, 0.8385], ["Nb", 0.5711, 0.287, 0.7784], ["Ta", 0.7466, 0.666, 0.8004], ["O", 0.511, 0.9867, 0.603], ["O", 0.3206, 0.2776, 0.8607], ["O", 0.8491, 0.667, 0.6013], ["O", 0.3855, 0.1811, 0.7629], ["O", 0.1079, 0.2028, 0.8102], ["O", 0.4891, 0.1963, 0.6549], ["Nb", 0.2338, 0.145, 0.7934], ["O", 0.6489, 0.3233, 0.9648], ["Nb", 0.0432, 0.8452, 0.8918], ["Nb", 0.161, 0.073, 0.7249], ["O", 0.8295, 0.9881, 0.8125], ["O", 0.1662, 0.3614, 0.6018], ["Ta", 0.9676, 0.1367, 0.8396], ["O", 0.3628, 0.191, 0.6017], ["O", 0.4813, 0.0992, 0.8582], ["O", 0.5665, 0.9003, 0.8622], ["O", 0.4817, 0.6838, 0.6474], ["Nb", 0.8401, 0.5281, 0.6301], ["Nb", 0.5433, 0.8183, 0.8985], ["O", 0.5227, 0.0196, 0.966], ["O", 0.8292, 0.1844, 0.9662], ["Ta", 0.5455, 0.8721, 0.6306], ["O", 0.1068, 0.0334, 0.7636], ["O", 0.9833, 0.6895, 0.6476], ["O", 0.8206, 0.6788, 0.9654], ["O", 0.0175, 0.9936, 0.6023], ["O", 0.1329, 0.4951, 0.9203], ["O", 0.5047, 0.4887, 0.9652], ["O", 0.1678, 0.8079, 0.9644], ["O", 0.6681, 0.2462, 0.7502], ["O", 0.6384, 0.0107, 0.9148], ["Ta", 0.9919, 0.3332, 0.6289], ["O", 0.9647, 0.9904, 0.9672], ["O", 0.9805, 0.4875, 0.6018], ["O", 0.1669, 0.4913, 0.6451], ["O", 0.511, 0.6406, 0.8799], ["O", 0.091, 0.2879, 0.8645], ["O", 0.9907, 0.0067, 0.7028], ["Nb", 0.0048, 0.3213, 0.938], ["O", 0.3529, 0.6701, 0.6015], ["O", 0.5979, 0.2139, 0.8119], ["O", 0.3676, 0.7628, 0.915]]}, "structure_after_r2scan": {"lattice_angstrom": [[9.228, 5.328, 0.0], [-9.228, 5.328, 0.0], [0.0, 0.0, 48.222]], "sites_fractional": [["Si", 0.9974, 0.4984, 0.5679], ["Si", 0.1652, 0.8336, 0.5687], ["Si", 0.0013, 0.9983, 0.5688], ["Si", 0.1663, 0.3364, 0.5677], ["Si", 0.3359, 0.668, 0.5679], ["Si", 0.3364, 0.1686, 0.5682], ["Si", 0.4972, 0.4985, 0.5679], ["Si", 0.6652, 0.8336, 0.5685], ["Si", 0.5001, 0.9977, 0.5689], ["Si", 0.6654, 0.3358, 0.5682], ["Si", 0.8356, 0.6676, 0.5679], ["Si", 0.8368, 0.1683, 0.5683], ["C", 0.1667, 0.6665, 0.5564], ["C", 0.3339, 0.9999, 0.5561], ["C", 0.1674, 0.1681, 0.5563], ["C", 0.3332, 0.5008, 0.5548], ["C", 0.5002, 0.8337, 0.5546], ["C", 0.5003, 0.3345, 0.5546], ["C", 0.6666, 0.6665, 0.5563], ["C", 0.8342, 0.9999, 0.5561], ["C", 0.6672, 0.1676, 0.5567], ["C", 0.8328, 0.5001, 0.555], ["C", 0.0002, 0.8334, 0.5547], ["C", 0.0003, 0.3344, 0.5546], ["Si", 0.1666, 0.6666, 0.5165], ["Si", 0.3334, 0.9998, 0.5165], ["Si", 0.1667, 0.1668, 0.5165], ["Si", 0.3332, 0.5001, 0.5159], ["Si", 0.4999, 0.8334, 0.516], ["Si", 0.5001, 0.3336, 0.5159], ["Si", 0.6666, 0.6665, 0.5165], ["Si", 0.8335, 0.9998, 0.5165], ["Si", 0.6666, 0.1667, 0.5166], ["Si", 0.8331, 0.4999, 0.516], ["Si", 1.0, 0.8333, 0.516], ["Si", 0.0, 0.3336, 0.5158], ["C", 0.1667, 0.5, 0.5031], ["C", 0.3333, 0.8333, 0.5031], ["C", 0.1667, 1.0, 0.5031], ["C", 0.3333, 0.3333, 0.5031], ["C", 0.5, 0.6667, 0.5031], ["C", 0.5, 0.1667, 0.5031], ["C", 0.6667, 0.5, 0.5031], ["C", 0.8333, 0.8333, 0.5031], ["C", 0.6667, 1.0, 0.5031], ["C", 0.8333, 0.3333, 0.5031], ["C", 0.0, 0.6667, 0.5031], ["C", 0.0, 0.1667, 0.5031], ["Si", 0.1667, 0.5, 0.4639], ["Si", 0.3333, 0.8333, 0.4639], ["Si", 0.1667, 1.0, 0.4639], ["Si", 0.3333, 0.3333, 0.4639], ["Si", 0.5, 0.6667, 0.4639], ["Si", 0.5, 0.1667, 0.4639], ["Si", 0.6667, 0.5, 0.4639], ["Si", 0.8333, 0.8333, 0.4639], ["Si", 0.6667, 1.0, 0.4639], ["Si", 0.8333, 0.3333, 0.4639], ["Si", 0.0, 0.6667, 0.4639], ["Si", 0.0, 0.1667, 0.4639], ["C", 0.1667, 0.6667, 0.4508], ["C", 0.3333, 0.0, 0.4508], ["C", 0.1667, 0.1667, 0.4508], ["C", 0.3333, 0.5, 0.4508], ["C", 0.5, 0.8333, 0.4508], ["C", 0.5, 0.3333, 0.4508], ["C", 0.6667, 0.6667, 0.4508], ["C", 0.8333, 0.0, 0.4508], ["C", 0.6667, 0.1667, 0.4508], ["C", 0.8333, 0.5, 0.4508], ["C", 0.0, 0.8333, 0.4508], ["C", 0.0, 0.3333, 0.4508], ["Si", 0.1667, 0.6667, 0.4116], ["Si", 0.3333, 0.0, 0.4116], ["Si", 0.1667, 0.1667, 0.4116], ["Si", 0.3333, 0.5, 0.4116], ["Si", 0.5, 0.8333, 0.4116], ["Si", 0.5, 0.3333, 0.4116], ["Si", 0.6667, 0.6667, 0.4116], ["Si", 0.8333, 0.0, 0.4116], ["Si", 0.6667, 0.1667, 0.4116], ["Si", 0.8333, 0.5, 0.4116], ["Si", 0.0, 0.8333, 0.4116], ["Si", 0.0, 0.3333, 0.4116], ["C", 1.0, 0.5, 0.3987], ["C", 0.1667, 0.8333, 0.3987], ["C", 0.0, 0.0, 0.3987], ["C", 0.1667, 0.3333, 0.3987], ["C", 0.3333, 0.6667, 0.3987], ["C", 0.3333, 0.1667, 0.3987], ["C", 0.5, 0.5, 0.3987], ["C", 0.6667, 0.8333, 0.3987], ["C", 0.5, 1.0, 0.3987], ["C", 0.6667, 0.3333, 0.3987], ["C", 0.8333, 0.6667, 0.3987], ["C", 0.8333, 0.1667, 0.3987], ["Si", 1.0, 0.5, 0.3594], ["Si", 0.1667, 0.8333, 0.3594], ["Si", 0.0, 0.0, 0.3594], ["Si", 0.1667, 0.3333, 0.3594], ["Si", 0.3333, 0.6667, 0.3594], ["Si", 0.3333, 0.1667, 0.3594], ["Si", 0.5, 0.5, 0.3594], ["Si", 0.6667, 0.8333, 0.3594], ["Si", 0.5, 1.0, 0.3594], ["Si", 0.6667, 0.3333, 0.3594], ["Si", 0.8333, 0.6667, 0.3594], ["Si", 0.8333, 0.1667, 0.3594], ["C", 0.1667, 0.6667, 0.3464], ["C", 0.3333, 0.0, 0.3464], ["C", 0.1667, 0.1667, 0.3464], ["C", 0.3333, 0.5, 0.3464], ["C", 0.5, 0.8333, 0.3464], ["C", 0.5, 0.3333, 0.3464], ["C", 0.6667, 0.6667, 0.3464], ["C", 0.8333, 0.0, 0.3464], ["C", 0.6667, 0.1667, 0.3464], ["C", 0.8333, 0.5, 0.3464], ["C", 0.0, 0.8333, 0.3464], ["C", 0.0, 0.3333, 0.3464], ["H", 0.1667, 0.6667, 0.3242], ["H", 0.3333, 0.0, 0.3242], ["H", 0.1667, 0.1667, 0.3242], ["H", 0.3333, 0.5, 0.3242], ["H", 0.5, 0.8333, 0.3242], ["H", 0.5, 0.3333, 0.3242], ["H", 0.6667, 0.6667, 0.3242], ["H", 0.8333, 0.0, 0.3242], ["H", 0.6667, 0.1667, 0.3242], ["H", 0.8333, 0.5, 0.3242], ["H", 0.0, 0.8333, 0.3242], ["H", 0.0, 0.3333, 0.3242], ["Si", 0.0043, 0.5012, 0.9991], ["Si", 0.1678, 0.8285, 0.9986], ["Si", 0.9966, 0.9993, 0.0009], ["Si", 0.1622, 0.3304, 0.9999], ["Si", 0.3334, 0.6655, 0.0007], ["Si", 0.3342, 0.1679, 0.9989], ["Si", 0.4999, 0.496, 0.9994], ["Si", 0.6649, 0.8335, 0.002], ["Si", 0.5027, 0.0015, 1.0], ["Si", 0.6633, 0.3306, 0.9992], ["Si", 0.8317, 0.6659, 0.0005], ["Si", 0.8323, 0.1683, 0.0008], ["C", 0.1671, 0.6655, 0.0136], ["C", 0.3325, 0.9989, 0.0115], ["C", 0.1659, 0.1651, 0.0124], ["C", 0.3331, 0.4975, 0.0121], ["C", 0.4986, 0.833, 0.0133], ["C", 0.4998, 0.3321, 0.0134], ["C", 0.6649, 0.6648, 0.0132], ["C", 0.8319, 0.0013, 0.0139], ["C", 0.6667, 0.1678, 0.0135], ["C", 0.8337, 0.499, 0.0112], ["C", 0.0013, 0.8323, 0.0122], ["C", 0.9989, 0.3339, 0.0134], ["Si", 0.1665, 0.6663, 0.0522], ["Si", 0.333, 0.9997, 0.0514], ["Si", 0.1667, 0.1664, 0.0519], ["Si", 0.3332, 0.4992, 0.0518], ["Si", 0.4995, 0.8334, 0.0524], ["Si", 0.5, 0.3329, 0.0521], ["Si", 0.666, 0.6657, 0.0523], ["Si", 0.8331, 0.0007, 0.0526], ["Si", 0.6666, 0.1671, 0.0523], ["Si", 0.8334, 0.4995, 0.0516], ["Si", 0.0007, 0.8331, 0.0518], ["Si", 0.9997, 0.3337, 0.0522], ["C", 0.1667, 0.5, 0.0652], ["C", 0.3333, 0.8333, 0.0652], ["C", 0.1667, 1.0, 0.0652], ["C", 0.3333, 0.3333, 0.0652], ["C", 0.5, 0.6667, 0.0652], ["C", 0.5, 0.1667, 0.0652], ["C", 0.6667, 0.5, 0.0652], ["C", 0.8333, 0.8333, 0.0652], ["C", 0.6667, 1.0, 0.0652], ["C", 0.8333, 0.3333, 0.0652], ["C", 0.0, 0.6667, 0.0652], ["C", 0.0, 0.1667, 0.0652], ["Si", 0.1667, 0.5, 0.1044], ["Si", 0.3333, 0.8333, 0.1044], ["Si", 0.1667, 1.0, 0.1044], ["Si", 0.3333, 0.3333, 0.1044], ["Si", 0.5, 0.6667, 0.1044], ["Si", 0.5, 0.1667, 0.1044], ["Si", 0.6667, 0.5, 0.1044], ["Si", 0.8333, 0.8333, 0.1044], ["Si", 0.6667, 1.0, 0.1044], ["Si", 0.8333, 0.3333, 0.1044], ["Si", 0.0, 0.6667, 0.1044], ["Si", 0.0, 0.1667, 0.1044], ["C", 0.1667, 0.6667, 0.1175], ["C", 0.3333, 0.0, 0.1175], ["C", 0.1667, 0.1667, 0.1175], ["C", 0.3333, 0.5, 0.1175], ["C", 0.5, 0.8333, 0.1175], ["C", 0.5, 0.3333, 0.1175], ["C", 0.6667, 0.6667, 0.1175], ["C", 0.8333, 0.0, 0.1175], ["C", 0.6667, 0.1667, 0.1175], ["C", 0.8333, 0.5, 0.1175], ["C", 0.0, 0.8333, 0.1175], ["C", 0.0, 0.3333, 0.1175], ["Si", 0.1667, 0.6667, 0.1567], ["Si", 0.3333, 0.0, 0.1567], ["Si", 0.1667, 0.1667, 0.1567], ["Si", 0.3333, 0.5, 0.1567], ["Si", 0.5, 0.8333, 0.1567], ["Si", 0.5, 0.3333, 0.1567], ["Si", 0.6667, 0.6667, 0.1567], ["Si", 0.8333, 0.0, 0.1567], ["Si", 0.6667, 0.1667, 0.1567], ["Si", 0.8333, 0.5, 0.1567], ["Si", 0.0, 0.8333, 0.1567], ["Si", 0.0, 0.3333, 0.1567], ["C", 1.0, 0.5, 0.1696], ["C", 0.1667, 0.8333, 0.1696], ["C", 0.0, 0.0, 0.1696], ["C", 0.1667, 0.3333, 0.1696], ["C", 0.3333, 0.6667, 0.1696], ["C", 0.3333, 0.1667, 0.1696], ["C", 0.5, 0.5, 0.1696], ["C", 0.6667, 0.8333, 0.1696], ["C", 0.5, 1.0, 0.1696], ["C", 0.6667, 0.3333, 0.1696], ["C", 0.8333, 0.6667, 0.1696], ["C", 0.8333, 0.1667, 0.1696], ["Si", 1.0, 0.5, 0.2089], ["Si", 0.1667, 0.8333, 0.2089], ["Si", 0.0, 0.0, 0.2089], ["Si", 0.1667, 0.3333, 0.2089], ["Si", 0.3333, 0.6667, 0.2089], ["Si", 0.3333, 0.1667, 0.2089], ["Si", 0.5, 0.5, 0.2089], ["Si", 0.6667, 0.8333, 0.2089], ["Si", 0.5, 1.0, 0.2089], ["Si", 0.6667, 0.3333, 0.2089], ["Si", 0.8333, 0.6667, 0.2089], ["Si", 0.8333, 0.1667, 0.2089], ["C", 0.1667, 0.6667, 0.2219], ["C", 0.3333, 0.0, 0.2219], ["C", 0.1667, 0.1667, 0.2219], ["C", 0.3333, 0.5, 0.2219], ["C", 0.5, 0.8333, 0.2219], ["C", 0.5, 0.3333, 0.2219], ["C", 0.6667, 0.6667, 0.2219], ["C", 0.8333, 0.0, 0.2219], ["C", 0.6667, 0.1667, 0.2219], ["C", 0.8333, 0.5, 0.2219], ["C", 0.0, 0.8333, 0.2219], ["C", 0.0, 0.3333, 0.2219], ["H", 0.1667, 0.6667, 0.2441], ["H", 0.3333, 0.0, 0.2441], ["H", 0.1667, 0.1667, 0.2441], ["H", 0.3333, 0.5, 0.2441], ["H", 0.5, 0.8333, 0.2441], ["H", 0.5, 0.3333, 0.2441], ["H", 0.6667, 0.6667, 0.2441], ["H", 0.8333, 0.0, 0.2441], ["H", 0.6667, 0.1667, 0.2441], ["H", 0.8333, 0.5, 0.2441], ["H", 0.0, 0.8333, 0.2441], ["H", 0.0, 0.3333, 0.2441], ["Ta", 0.0384, 0.8676, 0.6296], ["O", 0.4469, 0.3183, 0.806], ["O", 0.8616, 0.1853, 0.6021], ["O", 0.1531, 0.8339, 0.6024], ["O", 0.8339, 0.2942, 0.9222], ["O", 0.1147, 0.7315, 0.9089], ["O", 0.6603, 0.3533, 0.6024], ["Ta", 0.8669, 0.0113, 0.6718], ["O", 0.6713, 0.6334, 0.8354], ["O", 0.3153, 0.1559, 0.703], ["O", 0.9947, 0.0052, 0.8629], ["O", 0.698, 0.7497, 0.7748], ["O", 0.288, 0.0458, 0.816], ["O", 0.5552, 0.9309, 0.8054], ["Nb", 0.1742, 0.1897, 0.8891], ["O", 0.7571, 0.0243, 0.7028], ["Nb", 0.3611, 0.0044, 0.6767], ["O", 0.3598, 0.3652, 0.6474], ["O", 0.9483, 0.7664, 0.8064], ["O", 0.1872, 0.9857, 0.6522], ["Nb", 0.4647, 0.2376, 0.8413], ["O", 0.209, 0.0271, 0.8882], ["O", 0.1971, 0.8799, 0.7027], ["Ta", 0.6579, 0.5717, 0.8762], ["O", 0.0296, 0.1811, 0.9149], ["O", 0.3223, 0.3006, 0.9152], ["Ta", 0.4818, 0.3328, 0.9387], ["O", 0.9797, 0.8872, 0.9205], ["O", 0.6167, 0.4794, 0.9116], ["Ta", 0.1976, 0.6697, 0.9403], ["O", 0.6906, 0.9797, 0.6509], ["Ta", 0.4865, 0.314, 0.6296], ["O", 0.027, 0.5081, 0.9648], ["O", 0.5221, 0.1917, 0.9208], ["O", 0.8077, 0.0739, 0.7585], ["O", 0.8591, 0.3664, 0.6474], ["Ta", 0.6529, 0.1489, 0.9385], ["O", 0.7238, 0.4867, 0.7815], ["Nb", 0.6979, 0.9236, 0.7814], ["O", 0.3878, 0.8789, 0.6545], ["O", 0.8795, 0.87, 0.6518], ["O", 0.5444, 0.8912, 0.7502], ["O", 0.6627, 0.4766, 0.6468], ["O", 0.6243, 0.3959, 0.8578], ["Nb", 0.8198, 0.8277, 0.9472], ["O", 0.5054, 0.0428, 0.7039], ["O", 0.6733, 0.835, 0.9679], ["O", 0.3473, 0.1868, 0.9653], ["O", 0.3293, 0.6667, 0.9667], ["O", 0.6516, 0.8339, 0.6022], ["Nb", 0.6474, 0.0523, 0.7296], ["O", 0.138, 0.3199, 0.9665], ["O", 0.4766, 0.4834, 0.6021], ["Ta", 0.3381, 0.5136, 0.6294], ["O", 0.9862, 0.1863, 0.6543], ["O", 0.8616, 0.6934, 0.877], ["O", 0.8246, 0.1723, 0.8453], ["O", 0.7039, 0.7864, 0.9145], ["Ta", 0.6265, 0.0466, 0.8375], ["Nb", 0.5992, 0.2865, 0.7777], ["Ta", 0.7627, 0.6598, 0.8015], ["O", 0.504, 0.9829, 0.6027], ["O", 0.3335, 0.2618, 0.8602], ["O", 0.85, 0.6662, 0.6021], ["O", 0.4167, 0.2003, 0.7615], ["O", 0.1183, 0.1837, 0.8079], ["O", 0.4778, 0.1766, 0.654], ["Nb", 0.2564, 0.1435, 0.79], ["O", 0.6487, 0.3182, 0.9649], ["Nb", 0.0471, 0.8378, 0.8914], ["Nb", 0.1555, 0.016, 0.7184], ["O", 0.8217, 0.9803, 0.8129], ["O", 0.1641, 0.3575, 0.602], ["Ta", 0.9802, 0.1272, 0.838], ["O", 0.3574, 0.1837, 0.6019], ["O", 0.4974, 0.0891, 0.8564], ["O", 0.5835, 0.896, 0.8629], ["O", 0.4747, 0.6778, 0.6481], ["Nb", 0.8352, 0.5176, 0.6303], ["Nb", 0.547, 0.8068, 0.8985], ["O", 0.5246, 0.0147, 0.9665], ["O", 0.8312, 0.1801, 0.9664], ["Ta", 0.5339, 0.863, 0.6292], ["O", 0.1441, 0.0294, 0.7583], ["O", 0.9773, 0.6787, 0.6481], ["O", 0.8239, 0.6768, 0.9658], ["O", 0.0096, 0.9872, 0.6025], ["O", 0.1365, 0.4884, 0.9208], ["O", 0.506, 0.482, 0.9654], ["O", 0.1696, 0.8026, 0.9647], ["O", 0.6784, 0.227, 0.7493], ["O", 0.641, 0.9982, 0.9163], ["Ta", 0.9896, 0.326, 0.6287], ["O", 0.9688, 0.9869, 0.9672], ["O", 0.9782, 0.4824, 0.6023], ["O", 0.1648, 0.4777, 0.6463], ["O", 0.5156, 0.6287, 0.8802], ["O", 0.1068, 0.2795, 0.8624], ["O", 0.9997, 0.0184, 0.7003], ["Nb", 0.0074, 0.3135, 0.9377], ["O", 0.3522, 0.6682, 0.6021], ["O", 0.6192, 0.2043, 0.8105], ["O", 0.3713, 0.7522, 0.9151]]}, "definitions": "The barrier for holes is the channel's valence edge less the insulator's, and that for electrons is the insulator's conduction edge less the channel's. By our own rule, the glass's valence edge passes over one filled level for every 20 anions, which in oxides usually puts it 0.2 to 0.7 eV under the highest, and with nitrogen can put it further. Its conduction edge passes over up to as many empty levels that are spread over fewer than ten atoms.", "run_times": ["r²SCAN and HSE06 on the channel's crystal (8 atoms): 8 s on 16 vCPUs (Intel Xeon).", "melt, quench and vibrations of the glass with PET-MAD, 6 runs (98 atoms): 1,525 to 1,622 s each on 4 vCPUs (AMD EPYC).", "r²SCAN relaxation of the glass in the DFT code, 6 runs (98 atoms): 204 to 607 s each on 16 vCPUs (AMD EPYC, Intel Xeon).", "levels of the glass in the DFT code, once with HSE06 and twice with dielectric-dependent PBE0, 6 runs (98 atoms): 235 to 574 s each on 16 vCPUs (AMD EPYC, Intel Xeon).", "melt and quench of the insulator on the channel with PET-MAD, 10 runs (271 atoms): 747 to 1,619 s each on 16 vCPUs (AMD EPYC, Intel Xeon).", "r²SCAN relaxation of the stack in the DFT code, 10 runs (367 atoms): 195 to 731 s each on 16 vCPUs (AMD EPYC, Intel Xeon)."]}